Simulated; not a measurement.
{"formula": "Cs3Sm2AcSe6", "space_group": "C2/m", "property": "effective masses", "method": {"name": "r²SCAN+rVV10 without spin–orbit coupling or phonons, as the bare bands' conductivity masses, averaged over each edge's carriers at 300 K", "program": "Our DFT code and BoltzTraP2 26.3.1", "known_error": "We have no test with 4f electrons in the core, and in our tests against HSE06 with spin–orbit coupling, r²SCAN's mean masses were 8% off for the electrons of 12 semiconductors and 13% off for the holes of nine, which were mostly too light."}, "notes": ["A carrier's mass is the harmonic mean over directions.", "The distance to the next band is the least at one k-point, among the states within 0.1 eV of the edge.", "Spin–orbit coupling on its heavy atoms can change the masses markedly.", "Real 4f levels, which are left out, can lie within the gap, and then take the place of a band edge.", "Coordinates of k are in the reciprocal axes of the conventional cell.", "The remaining notes are on the crystal's structure and ground state.", "Sm is calculated as trivalent, with its 4f electrons held in the core, so their moment and levels are left out. Its PAW file is pslibrary's, regenerated with an added f projector that was set by agreement with VASP.", "Sm's empty 4f level may really lie below the conduction band, and narrow the gap.", "The gap in r²SCAN+rVV10 is usually too narrow, unless a real 4f level lies inside it.", "With spin–orbit coupling a gap in r²SCAN+rVV10 is usually too narrow, so it needn't be nearer the real one than the gap without.", "The ground state's values with spin–orbit coupling are our DFT code's without it, plus the changes that VASP finds in r²SCAN, since our DFT code can't add it with our PAW files that hold 4f electrons in the core."], "caution": "The crystal's structure or ground state is in some doubt; see the notes after the results.", "structure": {"cell": {"a": 7.611, "b": 13.182, "c": 8.717, "beta": 106.94}, "sites": [["Cs", "2a", 0, 0, 0], ["Cs", "4g", 0, 0.3363, 0], ["Sm", "4h", 0, 0.1669, 0.5], ["Ac", "2d", 0, 0.5, 0.5], ["Se", "4i", 0.2157, 0, 0.6917], ["Se", "8j", 0.2386, 0.3259, 0.6932]], "relaxed_in": "r²SCAN+rVV10", "starting_structure": "a calculated one from the Alexandria database"}, "values": {"electron_mass_mₑ": 0.51, "electron_masses_by_direction_mₑ": {"along b": 0.46, "at 8° from the normal to the bc plane": 0.48, "at 8° from c": 0.61}, "electron_density_of_states_mass_mₑ": 1.1, "effective_density_of_conduction_states_at_300_K_per_cm3": 3.1e+19, "conduction_bottom_at": "zone-boundary point k = (0, 1, 0)", "distance_to_the_next_conduction_band_eV": 0.36, "hole_mass_mₑ": 0.95, "hole_masses_by_direction_mₑ": {"along a": 0.68, "along b": 0.7, "normal to the ab plane": 3.6}, "hole_density_of_states_mass_mₑ": 1.7, "effective_density_of_valence_states_at_300_K_per_cm3": 5.8e+19, "valence_top_at": "Γ", "distance_to_the_next_valence_band_eV": 0.0}, "ground_state": {"method": "r²SCAN+rVV10", "program": "our DFT code", "energy_above_hull_meV_per_atom": 8, "magnetic_order_without_4f_moments": "none"}, "notes_on_the_results": {"notes": ["Two bands meet at the valence top, to within 5 meV.", "The remaining notes are on the crystal's structure and ground state.", "The ground state's band edges weren't searched for again with spin–orbit coupling, so its gap with that may be too wide."]}, "run_times": {"this_property": ["Our DFT code, r²SCAN+rVV10 single point with band energies, 6 runs (12 atoms, 3×3×3 k-mesh): from 23 s (bands at 52 k-points) to 82 s (bands at 320 k-points) on 16 vCPUs (Intel Xeon), summing to 5.5 min.", "BoltzTraP2, band interpolation and Boltzmann transport (12 atoms, 8 bands, 666 irreducible k-points): 38 s on 4 vCPUs (AMD EPYC).", "Together these used 90 vCPU-minutes."]}}